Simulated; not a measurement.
{"formula": "Y4Rh3Ir", "space_group": "P4/mmm", "property": "Mössbauer parameters", "of": {"nucleus": "193Ir"}, "method": {"name": "r²SCAN", "program": "dft", "known_error": "These runs use's own PAW data, which differ from the ground state's."}, "notes": ["Spin–orbit coupling is left out, which can move the gradients at and beside Ir. In our tests it moved some heavy elements' by next to nothing, and Bi's in Bi₂Se₃ by over half."], "caution": "Some of these results are doubtful; see the notes after them.", "values": {"sites": {"Ir": {"isomer_shift_mm_per_s": 1.8, "quadrupole_splitting_mm_per_s": 0.1}}}, "structure": {"cell": {"a": 4.832, "c": 6.83}, "sites": [["Y", "4i", 0, 0.5, 0.2511], ["Rh", "1a", 0, 0, 0], ["Rh", "1b", 0, 0, 0.5], ["Rh", "1c", 0.5, 0.5, 0], ["Ir", "1d", 0.5, 0.5, 0.5]], "relaxed_in": "r²SCAN", "starting_structure": "a calculated one from the Alexandria database"}, "ground_state": {"method": "r²SCAN", "program": "dft", "energy_above_hull_meV_per_atom": 0, "magnetic_order": "none"}, "notes_on_the_results": {"notes": ["The parameters are for atoms at rest. Velocities are for the γ ray of 73 keV. The splitting has the sign of eQVzz, for the ground level's tabulated quadrupole moment Q of +751 mb (Stone, IAEA, INDC(NDS)-0833, 2021).", "At Ir, a coarser mesh of k-points changes the quadrupole splitting by 0.03 mm/s.", "So its gradient, in 10²¹ V/m², isn't given as a value: Vzz = +0.62 along c and η = 0.", "By Löwdin's projections in the DFT code, Ir's d orbitals hold 8.13 electrons, and dxy + dx²−y² − (dxz + dyz)/2 − dz² is 0.00, with z along the axis of Vzz. These counts move charge from anions to cations, so they compare only between sites with like neighbours, and to about 0.03 electron. A positive imbalance makes Vzz more positive, but uneven p orbitals, which aren't counted, often outweigh it.", "The isomer shift is against Ir metal, from the density at the nucleus by a straight line that is fitted to the measured shifts of 7 sites. So few sites make the known error itself unsure, and five of them are complex ions, which we calculated in salts of our own choice."]}, "run_times": {"this_property": ["r²SCAN single point with electric field gradients (8 atoms, 2,592 k-points): 53 s on 4 vCPUs (Intel Xeon).", "r²SCAN single point with electric field gradients on a coarser k-mesh as a check (8 atoms, 1,210 k-points): 77 s on 4 vCPUs (Intel Xeon).", "r²SCAN single point (8 atoms, 500 k-points): 19 s on 4 vCPUs (AMD EPYC).", "Together these used 9.9 vCPU-minutes."]}}